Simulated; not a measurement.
{"formula": "TiCu4In", "space_group": "F-43m", "property": "Bader charges", "method": {"name": "r²SCAN, with Bader's analysis of the density", "program": "our DFT code", "known_error": "In our tests on over 100 crystals, our DFT code's and VASP's mean charges of an element differed by 0.01 e in the median, and by about 0.3 e at most, in perchlorates, where our DFT code's match a calculation with all the electrons."}, "notes": ["A Bader charge is not an oxidation state: in a salt it's usually smaller, and in an alloy it also counts how the atoms share the space.", "Our own script averages the atoms' charges, and gives any maximum of the density on a bond between two like atoms of a non-metal or metalloid to those atoms.", "Electrons between the atoms, as in an electride, count as an atom's unless the density has a maximum there.", "The remaining notes are on the crystal's structure and ground state.", "r²SCAN can give a metal moments that are too large, or that the real one lacks, and can choose the wrong order."], "structure": {"cell": {"a": 6.923}, "sites": [["Ti", "4a", 0, 0, 0], ["Cu", "16e", 0.6254, 0.6254, 0.6254], ["In", "4c", 0.25, 0.25, 0.25]], "relaxed_in": "r²SCAN", "starting_structure": "a calculated one from the Alexandria database"}, "values": {"mean_charges_e": {"Ti": 1.32, "Cu": -0.36, "In": 0.1}, "mean_basin_volumes_Å3": {"Ti": 11.4, "Cu": 13.3, "In": 18.4}}, "ground_state": {"method": "r²SCAN", "program": "our DFT code", "energy_above_hull_meV_per_atom": 20, "magnetic_order": "antiferromagnetic"}, "run_times": {"this_property": ["Our DFT code, r²SCAN single point with Bader charges (24 atoms, 432 k-points, spin-polarised): 1.9 min on 16 vCPUs (AMD EPYC)."]}}